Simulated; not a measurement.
{"material": "amorphous SiO₂/largely crystalline HfO₂ with an oxide layer of 50% Ac and 50% P", "family": "dipole layers between amorphous silica and largely crystalline hafnia", "design": {"dopant": "P", "codopant": "Ac", "share": 50}, "added_cations_1e14_per_cm2": {"Ac": 3.63, "P": 3.63}, "method": "Learned potentials made this structure. NEP89 quenched the two films, and PET-MAD relaxed them, and then, with every mass set to 25 u, melted the middle of the stack at 5000 K, held it at 3200 K for 4.5 ps, cooled it to 1400 K in 9 ps and then to 100 K, and relaxed it. r²SCAN at 500 eV (PAW, Γ point, dipole correction) then relaxed it for up to 12 steps, towards 0.12 eV/Å. Atoms tagged 0 stayed where the potentials put them, and those tagged 2 moved as one body. The undoped stacks' and crystalline oxides' values were calculated beforehand in the DFT code, with the same PAW files. A threshold shift is the vacuum step of a blank, which is the same stack with a layer of HfO₂, less this stack's. In trials with P alone, no chain of bonds joined the silica to the hafnia in 3 of 16 cells. The shift of such a cell is that of two separate faces with the oxide between them, and not of a bonded gate stack.", "check_against_measurements": "This method missed its check: for six elements, differences between mean shifts were 0.32 V off, where 0.25 was allowed and predicting no change gives 0.44. That supports a large change's direction, and not its size. The other quantities are unchecked. No measured shift was compared for Ac. No measured shift was compared for P.", "limits": "There is no silicon channel, gate metal or fixed charge, and the layer was put at the interface by hand. The potentials have no explicit long-range electrostatics. PET-MAD's energies favour large dipoles more than r²SCAN's do, so it probably exaggerates differences between layers. The slab's free faces can set its gap. The melt's height is fixed by an assumed volume for each oxide, which the added thickness mostly repeats.", "note": "This is one small glass. Its step scatters from glass to glass by 0.6 to 1.2 V, depending on the layer, so only the mean of many is a prediction. A state's shares are as the DFT code divides it among the atoms, and another division would give other shares.", "zero_of_the_shifts": "The blank only adds HfO₂ to HfO₂, which should shift nothing, yet its vacuum step lies 0.26 ± 0.05 V from that of the stack with no layer, for an unknown cause. So the zero of these shifts is unsure by about that much, and those from the blank were mostly more negative than the measured ones.", "threshold_shift_of_all_cells_V": {"mean": -0.328, "standard_error": 0.091, "cells": 127, "mean_from_the_stack_with_no_layer": -0.067}, "r2SCAN": {"vacuum_step_hafnia_less_silica_eV": 0.058, "slab_gap_eV": 3.745, "highest_filled_state_shares": {"O": 0.96, "Si": 0.0, "Hf": 0.01, "P": 0.01, "Ac": 0.02}, "lowest_empty_state_shares": {"O": 0.61, "Si": 0.38, "Hf": 0.0, "P": 0.0, "Ac": 0.01}, "threshold_shift_V": -1.683, "largest_force_left_eV_per_angstrom": 0.056, "dopants": {"Ac": {"effective_coordination_number": 6.0, "oxygen_bond_angstrom": 2.559, "share_of_its_oxygens_on_Si": 0.14, "share_of_its_oxygens_on_Hf": 0.48}, "P": {"effective_coordination_number": 3.92, "oxygen_bond_angstrom": 1.542, "share_of_its_oxygens_on_Si": 0.06, "share_of_its_oxygens_on_Hf": 0.5}}, "Si_O_Si_bridges": 46, "oxygens_on_one_Si": 3, "O_O_bonds": 0}, "structure_from_the_learned_potentials": {"cell_angstrom": [10.5, 10.5, 30.0], "elements": "O Si O O O O O O O O O O O Si Si Si O O Si Si O O O O Si Si O Si Si O Si O Si O O O O Si O Si Si O O O Si O O O O O Si O O O O O O O Si O Si O Si O O Si Si Si Si O O O O Hf O O O Hf O O O Hf O O Hf O O Hf Hf O O Hf O O O O Hf O O O O Hf Hf O Hf O Hf Hf O Hf O O O Hf O O Hf O O Hf O O O Hf Hf O Hf O O O O Hf Hf O O Hf O O O O O Hf O O O O O P O O O O O O O O Ac O P O Ac O Ac O Ac P O P", "tags": "100110001110111100110010000011100110110001111101011010011110000111001100121121222111221122211111122121222221211212221121221121112212211221112221111111111111111111111111", "positions_angstrom": [[4.299, 9.847, 14.785], [8.002, 7.991, 5.97], [7.133, 3.147, 7.341], [7.8, 6.575, 9.406], [3.211, 6.836, 10.723], [8.863, 3.274, 5.433], [6.727, 7.056, 5.583], [1.797, 2.548, 8.42], [9.722, 7.392, 12.625], [6.019, 9.225, 12.94], [3.373, 3.746, 13.24], [3.029, 1.208, 6.506], [9.941, 9.994, 12.084], [5.847, 10.487, 11.926], [9.733, 3.536, 11.658], [2.222, 7.545, 11.752], [7.755, 9.486, 5.308], [6.931, 1.698, 5.084], [3.998, 3.706, 11.846], [3.069, 10.156, 11.852], [6.109, 5.636, 7.716], [7.339, 0.576, 7.444], [10.406, 3.561, 10.165], [2.779, 5.827, 8.322], [5.842, 5.8, 6.129], [6.678, 1.872, 8.211], [9.803, 2.257, 7.889], [6.895, 0.259, 5.886], [4.724, 9.258, 9.489], [1.692, 6.425, 12.77], [0.138, 6.161, 13.276], [10.271, 7.116, 8.101], [10.006, 3.238, 6.57], [2.785, 8.776, 12.699], [5.468, 3.233, 11.553], [5.298, 10.439, 5.888], [5.193, 5.472, 9.945], [6.914, 2.53, 11.276], [10.113, 4.796, 7.016], [2.876, 5.554, 6.722], [8.895, 7.682, 8.76], [7.065, 2.118, 9.735], [10.209, 2.133, 12.346], [5.88, 10.034, 10.359], [10.005, 8.497, 11.449], [1.828, 0.649, 12.001], [8.03, 8.326, 7.555], [3.154, 4.204, 10.574], [1.516, 6.285, 6.137], [4.35, 0.567, 12.228], [0.266, 0.804, 11.618], [4.183, 9.732, 8.054], [6.926, 1.161, 12.148], [0.881, 2.665, 5.921], [4.234, 6.1, 5.998], [9.14, 8.572, 10.086], [0.998, 8.178, 10.912], [3.384, 9.497, 10.396], [3.564, 5.598, 9.763], [3.01, 3.944, 6.528], [10.464, 6.344, 6.677], [6.355, 4.455, 5.314], [4.367, 0.51, 7.091], [8.106, 3.529, 11.643], [0.216, 0.993, 10.004], [6.216, 6.432, 9.094], [2.219, 2.569, 6.84], [7.271, 3.165, 5.728], [0.332, 2.357, 9.132], [5.399, 7.831, 9.176], [9.401, 7.14, 5.671], [5.075, 1.674, 7.994], [0.347, 9.947, 20.968], [9.173, 10.106, 24.488], [7.477, 9.976, 21.038], [5.764, 4.523, 19.228], [5.673, 8.642, 23.095], [9.194, 5.81, 20.815], [2.173, 0.865, 22.908], [2.174, 3.39, 23.096], [7.424, 0.899, 24.864], [7.394, 8.441, 19.695], [2.143, 7.112, 19.231], [7.363, 7.204, 21.292], [7.422, 7.524, 23.384], [3.922, 6.15, 24.856], [5.724, 7.19, 19.254], [4.135, 3.318, 19.315], [2.174, 10.107, 24.489], [3.924, 8.958, 24.916], [9.171, 0.86, 22.905], [5.687, 0.631, 20.79], [5.804, 1.922, 19.245], [9.192, 7.314, 19.512], [2.179, 9.596, 19.278], [3.936, 9.981, 21.006], [7.483, 3.29, 19.445], [3.924, 0.9, 24.859], [2.174, 8.64, 23.097], [4.116, 8.663, 17.436], [5.674, 6.116, 22.903], [2.228, 5.761, 20.762], [3.923, 2.275, 23.389], [9.173, 3.385, 23.1], [5.674, 4.859, 24.485], [7.42, 3.71, 24.914], [3.922, 7.526, 23.386], [0.327, 3.282, 19.565], [7.422, 8.958, 24.911], [3.914, 8.524, 19.518], [3.793, 1.999, 20.975], [0.425, 3.707, 24.914], [7.472, 4.7, 20.995], [5.674, 10.108, 24.488], [9.175, 8.637, 23.096], [0.421, 6.148, 24.864], [9.153, 0.675, 20.796], [3.928, 7.223, 21.192], [9.177, 6.109, 22.904], [2.15, 0.542, 20.767], [2.168, 6.114, 22.906], [3.924, 3.709, 24.914], [5.56, 2.226, 15.55], [0.488, 8.404, 19.608], [0.423, 7.52, 23.39], [1.88, 0.317, 16.64], [5.691, 5.825, 20.814], [5.739, 9.731, 19.244], [0.424, 8.956, 24.916], [7.423, 6.151, 24.856], [2.203, 4.138, 19.229], [2.173, 4.858, 24.488], [7.422, 2.272, 23.39], [0.444, 4.705, 21.022], [3.139, 6.357, 16.225], [0.424, 2.272, 23.388], [5.673, 3.392, 23.094], [0.528, 7.224, 21.265], [7.425, 2.017, 21.231], [0.451, 2.022, 21.226], [5.676, 0.866, 22.907], [9.174, 4.857, 24.488], [0.421, 0.897, 24.86], [9.138, 2.006, 19.301], [4.758, 7.419, 14.257], [1.459, 2.788, 16.906], [6.447, 8.82, 15.392], [5.344, 8.81, 14.334], [0.351, 5.981, 14.835], [7.781, 8.401, 17.6], [7.042, 3.186, 17.326], [10.182, 4.782, 12.543], [4.571, 3.948, 17.086], [8.584, 0.05, 16.646], [9.108, 9.807, 19.055], [9.228, 4.499, 19.153], [5.774, 0.25, 16.916], [3.973, 4.687, 20.94], [5.898, 3.496, 16.325], [6.254, 4.692, 15.446], [5.504, 6.643, 16.693], [10.374, 8.702, 17.323], [2.258, 8.517, 15.953], [1.362, 1.472, 18.947], [2.336, 4.464, 15.375], [2.062, 1.518, 17.524], [3.549, 1.666, 17.93], [8.994, 9.397, 17.489]]}, "structure_after_r2SCAN": {"cell_angstrom": [10.5, 10.5, 30.0], "elements": "O Si O O O O O O O O O O O Si Si Si O O Si Si O O O O Si Si O Si Si O Si O Si O O O O Si O Si Si O O O Si O O O O O Si O O O O O O O Si O Si O Si O O Si Si Si Si O O O O Hf O O O Hf O O O Hf O O Hf O O Hf Hf O O Hf O O O O Hf O O O O Hf Hf O Hf O Hf Hf O Hf O O O Hf O O Hf O O Hf O O O Hf Hf O Hf O O O O Hf Hf O O Hf O O O O O Hf O O O O O P O O O O O O O O Ac O P O Ac O Ac O Ac P O P", "tags": "100110001110111100110010000011100110110001111101011010011110000111001100121121222111221122211111122121222221211212221121221121112212211221112221111111111111111111111111", "positions_angstrom": [[4.629, 9.447, 14.508], [8.002, 7.991, 5.97], [7.133, 3.147, 7.341], [7.831, 6.543, 9.376], [3.297, 6.853, 10.652], [8.863, 3.274, 5.433], [6.727, 7.056, 5.583], [1.797, 2.548, 8.42], [9.828, 7.307, 12.599], [6.201, 9.017, 12.55], [3.267, 3.477, 13.186], [3.029, 1.208, 6.506], [10.06, 9.917, 12.07], [5.937, 10.427, 11.81], [9.761, 3.474, 11.682], [2.254, 7.496, 11.665], [7.755, 9.486, 5.308], [6.931, 1.698, 5.084], [3.986, 3.613, 11.844], [3.138, 10.106, 11.857], [6.109, 5.636, 7.716], [7.339, 0.576, 7.444], [10.421, 3.523, 10.176], [2.779, 5.827, 8.322], [5.842, 5.8, 6.129], [6.678, 1.872, 8.211], [9.803, 2.257, 7.889], [6.895, 0.259, 5.886], [4.764, 9.25, 9.463], [1.76, 6.318, 12.614], [0.258, 6.071, 13.252], [10.271, 7.116, 8.101], [10.006, 3.238, 6.57], [2.746, 8.725, 12.657], [5.479, 3.196, 11.561], [5.298, 10.439, 5.888], [5.232, 5.447, 9.929], [6.935, 2.514, 11.284], [10.113, 4.796, 7.016], [2.876, 5.554, 6.722], [8.895, 7.682, 8.76], [7.072, 2.166, 9.716], [10.246, 2.059, 12.328], [5.911, 10.142, 10.196], [10.068, 8.424, 11.434], [1.917, 0.635, 11.941], [8.03, 8.326, 7.555], [3.188, 4.192, 10.57], [1.516, 6.285, 6.137], [4.451, 0.461, 12.227], [0.337, 0.747, 11.602], [4.183, 9.732, 8.054], [7.001, 1.103, 12.076], [0.881, 2.665, 5.921], [4.234, 6.1, 5.998], [9.147, 8.543, 10.096], [1.029, 8.105, 10.808], [3.45, 9.45, 10.398], [3.603, 5.571, 9.755], [3.01, 3.944, 6.528], [10.464, 6.344, 6.677], [6.355, 4.455, 5.314], [4.367, 0.51, 7.091], [8.139, 3.495, 11.646], [0.252, 0.954, 9.983], [6.242, 6.419, 9.102], [2.219, 2.569, 6.84], [7.271, 3.165, 5.728], [0.336, 2.333, 9.14], [5.462, 7.835, 9.153], [9.401, 7.14, 5.671], [5.075, 1.674, 7.994], [0.595, 9.296, 20.541], [9.428, 9.468, 24.052], [7.754, 9.346, 20.64], [6.015, 3.874, 18.828], [5.928, 8.005, 22.659], [9.463, 5.173, 20.369], [2.428, 0.228, 22.472], [2.429, 2.753, 22.66], [7.679, 0.262, 24.428], [7.662, 7.823, 19.276], [2.381, 6.474, 18.771], [7.616, 6.581, 20.859], [7.677, 6.886, 22.948], [4.177, 5.513, 24.42], [6.005, 6.555, 18.796], [4.373, 2.706, 18.893], [2.429, 9.47, 24.053], [4.179, 8.32, 24.48], [9.426, 0.222, 22.469], [5.956, 0.003, 20.358], [6.012, 1.276, 18.783], [9.451, 6.681, 19.071], [2.451, 8.951, 18.851], [4.209, 9.349, 20.577], [7.732, 2.674, 19.002], [4.179, 0.262, 24.424], [2.429, 8.003, 22.661], [4.446, 8.165, 17.033], [5.929, 5.479, 22.467], [2.481, 5.141, 20.309], [4.178, 1.638, 22.953], [9.428, 2.748, 22.664], [5.928, 4.222, 24.049], [7.675, 3.072, 24.479], [4.177, 6.889, 22.95], [0.572, 2.646, 19.076], [7.677, 8.32, 24.475], [4.21, 7.915, 19.058], [4.029, 1.369, 20.529], [0.68, 3.069, 24.479], [7.74, 4.08, 20.558], [5.929, 9.471, 24.052], [9.43, 7.999, 22.661], [0.676, 5.51, 24.429], [9.424, 0.054, 20.368], [4.193, 6.594, 20.745], [9.432, 5.472, 22.468], [2.405, -0.129, 20.373], [2.423, 5.477, 22.47], [4.179, 3.072, 24.478], [5.828, 1.691, 15.088], [0.756, 7.77, 19.167], [0.678, 6.883, 22.954], [1.932, -0.128, 16.184], [5.946, 5.204, 20.372], [6.034, 9.109, 18.851], [0.679, 8.319, 24.48], [7.678, 5.513, 24.42], [2.471, 3.585, 18.75], [2.428, 4.221, 24.052], [7.677, 1.635, 22.954], [0.707, 4.069, 20.547], [3.492, 5.903, 15.84], [0.679, 1.634, 22.953], [5.928, 2.754, 22.658], [0.784, 6.584, 20.828], [7.657, 1.393, 20.784], [0.684, 1.392, 20.804], [5.931, 0.228, 22.471], [9.428, 4.22, 24.052], [0.676, 0.26, 24.424], [9.38, 1.373, 18.863], [4.927, 7.078, 13.663], [1.257, 2.228, 16.822], [6.758, 8.256, 14.878], [5.585, 8.403, 13.918], [0.579, 5.922, 14.79], [8.045, 7.818, 17.156], [7.282, 2.554, 16.904], [10.226, 4.699, 12.569], [4.878, 3.479, 16.61], [8.903, -0.543, 16.218], [9.332, 9.202, 18.639], [9.471, 3.872, 18.698], [6.176, -0.266, 16.51], [4.22, 4.061, 20.517], [6.182, 2.952, 15.865], [6.662, 4.123, 15.014], [5.858, 6.133, 16.192], [10.648, 8.114, 16.952], [2.523, 8.042, 15.554], [1.611, 0.773, 18.633], [2.39, 4.038, 15.458], [2.126, 0.981, 17.161], [3.621, 1.294, 17.371], [9.268, 8.802, 17.077]]}, "run_times": ["melt and quench of 2 cells with the learned potential PET-MAD, 64 runs (168 atoms): 2,144 to 7,727 s each on 4 vCPUs (AMD EPYC, Intel Xeon).", "r²SCAN relaxation, 127 runs (168 atoms): 392 to 2,006 s each on 16 vCPUs (AMD EPYC, Intel Xeon).", "HSE06 single point, 4 runs (168 atoms): 931 to 1,715 s each on 16 vCPUs (AMD EPYC, Intel Xeon)."]}